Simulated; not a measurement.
{"formula": "MgRh2Zn", "space_group": "P4/mmm", "property": "plasma frequency and Fermi velocity", "method": {"name": "r²SCAN", "program": "The DFT code and BoltzTraP2 26.3.1", "known_error": "In our tests on 28 metals, its plasma frequencies missed the measured ones by 13% in the median and were mostly too high, most of all in the magnets Fe and FeSn, at 1.7 and 2.6 times the measured."}, "notes": ["BoltzTraP2 interpolated the bands from 792 irreducible k-points. The sums over the Fermi surface are at 300 K, without spin–orbit coupling. The plasma frequency is Drude's, unscreened. All electrons are taken to have one mean free path λ, which isn't calculated. Correlations that make electrons heavier are left out."], "caution": "The crystal's structure or ground state is in some doubt; see the notes after the results.", "values": {"plasma_frequency_eV": 6.45, "rms_fermi_velocity_1e5_m_per_s": 6.93, "resistivity_times_mean_free_path_1e-16_ohm_m2": 8.46, "lowest_plasma_frequency_eV": 6.2, "highest_plasma_frequency_eV": 6.91, "resistivity_times_mean_free_path_along_best_axis_1e-16_ohm_m2": 7.08, "resistivity_times_mean_free_path_along_worst_axis_1e-16_ohm_m2": 9.38}, "structure": {"cell": {"a": 4.269, "c": 3.052}, "sites": [["Mg", "1a", 0, 0, 0], ["Rh", "2e", 0, 0.5, 0.5], ["Zn", "1c", 0.5, 0.5, 0]], "relaxed_in": "r²SCAN", "starting_structure": "a calculated one from the Open Quantum Materials Database"}, "ground_state": {"method": "r²SCAN", "program": "dft", "energy_above_hull_meV_per_atom": 0, "magnetic_order": "none"}, "notes_on_the_results": {"notes": ["The plasma frequency is 6.20 eV in the ab plane and 6.91 along c, with a root mean square of 6.45. On their own k-mesh, these sums have 0.46 states per eV and atom at the Fermi level.", "The resistivity times λ is 9.38 × 10⁻¹⁶ Ω m² in the ab plane and 7.08 along c, with a harmonic mean of 8.46.", "The remaining notes are on the crystal's structure and ground state.", "Learned potentials relaxed some other structures of this formula and put them higher, and DFT didn't calculate them, so one may still be lower."]}, "run_times": {"this_property": ["r²SCAN single point with band energies, 5 runs (4 atoms, 784 k-points): from 9 s (bands at 135 k-points) to 13 s (bands at 320 k-points) on 4 vCPUs (AMD EPYC), summing to 52 s.", "BoltzTraP2, band interpolation and Boltzmann transport, 3 runs (4 atoms, 5 bands): from 11 s (135 irreducible k-points) to 16 s (792 irreducible k-points) on 4 vCPUs (AMD EPYC), summing to 42 s.", "Together these used 6.3 vCPU-minutes."]}}